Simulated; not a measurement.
{"formula": "Gd3FeAlS7", "space_group": "P6_3", "property": "magnetic ordering temperature, exchange couplings and magnons", "method": {"name": "r²SCAN fit to collinear orders' energies, with a classical Monte Carlo", "program": "The DFT code and UppASD 6.0.2", "known_error": "On insulators in our tests, it came within a quarter of the measured ordering temperature for 8 of 17, and was mostly too high."}, "notes": ["Those differ slightly, which adds to the error of any difference between the runs, and can by itself fail a check.", "These values belong to the calculated collinear order, which may well not be the real one, and another order would have others.", "The couplings are from the energies of collinear orders, with the relaxed crystal held. 29 runs were made, in cells of up to 48 atoms. The k-meshes have 24 to 45 points. The order's distortion, which is averaged out of the structure, is left out of these runs too. It lowers the calculated order, so the model can understate that order's stability and its ordering temperature.", "The Curie–Weiss temperature is much rougher than an ordering temperature, and can have the wrong sign where couplings compete.", "For Cr, Mn, Fe and Ni, r²SCAN's couplings are about 1.2 to 2.2 times too strong (judging by Alaei et al., arXiv:2504.15764). Classical spins order too low, which partly hides that in the temperature.", "The remaining notes are on the crystal's structure and ground state.", "r²SCAN can choose the wrong magnetic order, or give one to a crystal that really has none."], "caution": "Some of these results are doubtful; see the notes after them.", "structure": {"cell": {"a": 9.702, "c": 6.155}, "sites": [["Gd", "6c", 0.1531, 0.3773, 0], ["Fe", "2a", 0, 0, 0.3249], ["Al", "2b", "1/3", "2/3", 0.4238], ["S", "2b", "1/3", "2/3", 0.7859], ["S", "6c", 0.0924, 0.5706, 0.2719], ["S", "6c", 0.1, 0.2357, 0.5839]], "relaxed_in": "r²SCAN", "starting_structure": "a calculated one from the Open Quantum Materials Database"}, "values": {"curie_temperature_K": null}, "ground_state": {"method": "r²SCAN", "program": "dft", "energy_above_hull_meV_per_atom": 8, "magnetic_order": "ferrimagnetic", "kind_of_order_is_decided_in_this_method": false}, "notes_on_the_results": {"notes": ["The fit is too poor for any of the figures below to be given as a value. Such a misfit comes from couplings of more than two spins, from orbitals that are filled differently in different orders, or from longer couplings than could be fitted.", "They are fitted to E = −Σ J e·e over pairs of unit vectors, so a positive J favours parallel spins. There are 7 couplings, out to 5.2 Å, which take in those of longer bonds. Of the couplings, 5 are too small to tell from none, and taken as none. The fit misses the energies by 11 meV per spin, where those energies span 55 meV per spin. The spins are Gd 7.0 and Fe 4.0 μB, by the orders' net moments.", "The chief couplings in meV, each with the first atom's number of such neighbours and how their spins lie: Fe–Fe −28.7 (2 at 3.08 Å, opposed); Gd–Gd −15.9 (2 at 4.25 Å, 33% opposed).", "All of one atom's couplings add up to: Gd −10.6, Fe +57.4 meV. In such a sum each counts as positive where it favours this order. In the model, parallel spins lie 22 meV per spin above this order, with the structure held.", "Cooled in UppASD, the model ends in a spiral or canted state, 9.9 meV per spin below this order. That gain is 75.6% of the cooled state's energy. In that state the Gd–Gd pairs at 4.25 Å that are parallel in this order have a mean cosine of −0.50, and the Gd–Gd pairs at 4.25 Å that are opposed in this order have a mean cosine of −0.50. The gain is under twice what the fit misses its own energies by, so it doesn't show which state is really lower.", "In a classical Monte Carlo (UppASD) it is disordered even at a twenty-fifth of the 222 K of mean field, so no ordering temperature or magnons are given. Its couplings of over a twentieth of the strongest join the spins only into chains. The Curie–Weiss temperature is −133 K for these classical spins. In a ferrimagnet the Curie–Weiss temperature describes only the susceptibility far above the transition, and says little about the transition itself.", "With the same couplings, quantum spins that all had one S would have mean-field and Curie–Weiss temperatures (S + 1)/S times as large as these classical ones. But the model's moments differ in size, and if the real spins do too, no such factor holds.", "The remaining notes are on the crystal's structure and ground state.", "The magnetic order is undecided, since the lowest states are too close to rank with confidence.", "In its magnetic order, a distortion strains the crystal by up to 0.4% and shifts atoms by up to 0.03 Å, which is averaged out in the structure that is given.", "Without a U, the gap in r²SCAN of a compound with moments on an open d shell can be several times too narrow."]}, "run_times": {"this_property": ["r²SCAN single point, 21 runs (spin-polarised): from 47 s (24 atoms, 45 k-points) to 5.1 min (48 atoms, 24 k-points) on 16 vCPUs (AMD EPYC), summing to 50 min.", "r²SCAN single point, 8 runs (spin-polarised): from 50 s (24 atoms, 45 k-points) to 2.5 min (48 atoms, 3×3×3 k-mesh) on 16 vCPUs (AMD EPYC), summing to 13 min.", "UppASD, classical Heisenberg Monte Carlo temperature scan with the model's ground state (8 spins and 8 couplings per cell, supercells of some thousands of spins): 54 s on 16 vCPUs (Intel Xeon).", "Together these used 17 vCPU-hours."]}}